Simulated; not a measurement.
{"formula": "SbS8Cl3", "space_group": "P-1", "property": "Bader charges", "method": {"name": "r²SCAN+rVV10, with Bader's analysis of the density", "program": "our DFT code", "known_error": "In our tests on over 100 crystals, our DFT code's and VASP's mean charges of an element differed by 0.01 e in the median, and by about 0.3 e at most, in perchlorates, where our DFT code's match a calculation with all the electrons."}, "notes": ["A Bader charge is not an oxidation state: in a salt it's usually smaller, and in an alloy it also counts how the atoms share the space.", "Our own script averages the atoms' charges, and gives any maximum of the density on a bond between two like atoms of a non-metal or metalloid to those atoms.", "The values leave out spin–orbit coupling.", "The remaining notes are on the crystal's structure and ground state.", "In a crystal of molecules, the gap in r²SCAN+rVV10 was typically 35 to 45% narrower than by G₀W₀ in our tests."], "values": {"mean_charges_e": {"Sb": 1.63, "S": 0.01, "Cl": -0.57}, "mean_basin_volumes_Å3": {"Sb": 21.5, "S": 24.9, "Cl": 31.1}}, "structure": {"cell": {"a": 8.052, "b": 8.544, "c": 10.568, "alpha": 93.63, "beta": 107.73, "gamma": 111.98}, "sites": [["Sb", "2i", 0.1892, 0.4234, 0.1551], ["S", "2i", 0.0641, 0.2632, 0.5079], ["S", "2i", 0.1186, 0.1788, 0.861], ["S", "2i", 0.1625, 0.9903, 0.1813], ["S", "2i", 0.1612, 0.7365, 0.6489], ["S", "2i", 0.2898, 0.2997, 0.4425], ["S", "2i", 0.2958, 0.0669, 0.3877], ["S", "2i", 0.2894, 0.0461, 0.9099], ["S", "2i", 0.3483, 0.9877, 0.7419], ["Cl", "2i", 0.2293, 0.6153, 0.9961], ["Cl", "2i", 0.2434, 0.6505, 0.3278], ["Cl", "2i", 0.4871, 0.5416, 0.7901]], "relaxed_in": "r²SCAN+rVV10", "starting_structure": "a calculated one from the Materials Project"}, "ground_state": {"method": "r²SCAN+rVV10", "program": "our DFT code", "energy_above_hull_meV_per_atom": 0, "magnetic_order": "none"}, "run_times": {"this_property": ["Our DFT code, r²SCAN+rVV10 single point with Bader charges (24 atoms, 60 k-points): 23 s on 16 vCPUs (AMD EPYC)."]}}